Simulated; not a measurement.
{"formula": "K2YbP4O12", "space_group": "I-4", "property": "Bader charges", "method": {"name": "r²SCAN, with Bader's analysis of the density", "program": "our DFT code", "known_error": "In our tests on over 100 crystals, our DFT code's and VASP's mean charges of an element differed by 0.01 e in the median, and by about 0.3 e at most, in perchlorates, where our DFT code's match a calculation with all the electrons."}, "notes": ["Sites are numbered by element in the order of the structure's list, and are given only where an element's atoms differ by 0.05 e or more.", "A Bader charge is not an oxidation state: in a salt it's usually smaller, and in an alloy it also counts how the atoms share the space.", "Our own script averages the atoms' charges, and gives any maximum of the density on a bond between two like atoms of a non-metal or metalloid to those atoms.", "The values leave out spin–orbit coupling.", "The remaining notes are on the crystal's structure and ground state.", "r²SCAN binds trivalent Yb too weakly, by about 0.6 eV for each Yb atom beyond its usual error, and divalent YbCl₂ by 0.4, in our tests against measurement.", "r²SCAN puts ytterbium's filled 4f states too high, so the real gap may be much wider than r²SCAN's.", "With spin–orbit coupling a gap in r²SCAN is usually too narrow, so it needn't be nearer the real one than the gap without."], "structure": {"cell": {"a": 7.358, "c": 9.914}, "sites": [["K", "4e", 0, 0, 0.1733], ["Yb", "2c", 0, 0.5, 0.25], ["P", "8g", 0.1614, 0.2183, 0.5343], ["O", "8g", 0.0523, 0.8053, 0.5694], ["O", "8g", 0.1104, 0.6923, 0.0409], ["O", "8g", 0.1825, 0.7437, 0.3353]], "relaxed_in": "r²SCAN", "starting_structure": "a guess, made by putting other elements into another crystal's structure, and relaxing or resizing it with learned potentials"}, "values": {"mean_charges_e": {"K": 0.89, "Yb": 1.72, "P": 3.85, "O": -1.57}, "charges_of_unlike_sites_e": {"O1": -1.61, "O2": -1.55, "O3": -1.56}, "mean_basin_volumes_Å3": {"K": 18.9, "Yb": 14.9, "P": 2.9, "O": 16.0}}, "ground_state": {"method": "r²SCAN", "program": "our DFT code", "energy_above_hull_meV_per_atom": 31, "magnetic_order": "none"}, "notes_on_the_results": {"notes": ["The basins leave out 4% of the cell, where the density is under 0.001 electrons per bohr³.", "The remaining notes are on the crystal's structure and ground state.", "Spin–orbit coupling takes the ground state's density of states at the Fermi level from 0.00 to 1.08 per eV per atom."]}, "run_times": {"this_property": ["Our DFT code, r²SCAN single point with Bader charges (19 atoms, 144 k-points): 63 s on 4 vCPUs (Intel Xeon)."]}}